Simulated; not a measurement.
{"formula": "Ba2Mg3H10", "space_group": "C2/m", "property": "Seebeck coefficient against doping and temperature", "of": {"carriers": "electrons"}, "method": {"name": "Boltzmann equation at a constant relaxation time, on HSE06's bands with spin–orbit coupling, as our own script fitted them to its levels and r²SCAN's", "program": "The DFT code and BoltzTraP2 26.3.1", "known_error": "In our only tests with gaps over 1 eV in r²SCAN, on three oxides and TiCoSb, whose gaps reach 2.2 eV, it fell short of all 14 measured coefficients, typically by a third. Our checks add no k-points between the lines that a note describes, so a value can occasionally be off by several times what they show, above all where many bands cross near an edge, as in a supercell."}, "notes": ["Each mass is that of one parabolic band with as many electrons and the same conductivity or Seebeck coefficient.", "The values without an axis are for grains of all orientations side by side. In so low a symmetry the axes are the conductivity's principal ones, which are found anew at each doping and temperature.", "While one sign of carrier conducts, the coefficient depends on how the relaxation time changes with energy, and not on its length. The second set of values has scattering in proportion to the density of states, which in doped crystals missed measurements by more, nearly always falling short, and sometimes had the wrong sign.", "The highest power factor is sought among the dopings of 10¹⁷ to 10²¹ per cm³ that give the coefficient the carriers' own sign, and leave the Fermi level within 0.5 eV of the gap.", "Doping only moves the Fermi level in the static crystal's bands, which is crude at 10²¹ per cm³. Phonon drag and polarons are left out, and whether the crystal can be so doped or so heated isn't calculated.", "The remaining notes are on the crystal's structure and ground state.", "The gap in r²SCAN is typically 20 to 30% too narrow, by our tests."], "structure": {"cell": {"a": 17.936, "b": 5.835, "c": 7.836, "beta": 111.92}, "sites": [["Ba", "4i", 0.1149, 0, 0.7238], ["Ba", "4i", 0.215, 0, 0.3064], ["Mg", "4g", 0, 0.2457, 0], ["Mg", "4i", 0.3266, 0, 0.988], ["Mg", "4i", 0.4268, 0, 0.5547], ["H", "4e", 0.25, 0.25, 0], ["H", "4h", 0, 0.2811, 0.5], ["H", "4i", 0.0226, 0, 0.1804], ["H", "4i", 0.2671, 0, 0.7265], ["H", "4i", 0.3651, 0, 0.2552], ["H", "4i", 0.4771, 0, 0.8231], ["H", "8j", 0.1097, 0.2405, 0.0177], ["H", "8j", 0.1502, 0.2639, 0.4847]], "relaxed_in": "r²SCAN", "starting_structure": "a calculated one from the Materials Project"}, "values": {"net_doping_per_cm3": [1e+18, 1e+19, 1e+20, 1e+21], "seebeck_coefficient_microvolt_per_K": {"300 K": [-449, -260, -114, -26], "600 K": [-562, -366, -184, -57], "900 K": [-622, -425, -234, -86]}, "seebeck_coefficient_with_scattering_by_density_of_states_microvolt_per_K": {"300 K": [-368, -178, -51, 17], "600 K": [-478, -283, -115, 8], "900 K": [-543, -346, -161, -12]}, "seebeck_coefficient_by_axis_microvolt_per_K": {"best conducting": {"300 K": [-447, -258, -121, -27], "600 K": [-562, -366, -184, -58], "900 K": [-623, -425, -235, -85]}, "second": {"300 K": [-456, -267, -114, -9], "600 K": [-566, -370, -184, -31], "900 K": [-617, -419, -226, -61]}, "third": {"300 K": [-434, -244, -88, -69], "600 K": [-547, -351, -177, -113], "900 K": [-638, -441, -260, -139]}}, "conductivity_over_relaxation_time_1e18_per_ohm_m_s": {"300 K": [0.048, 0.47, 4.0, 23], "600 K": [0.039, 0.38, 3.5, 21], "900 K": [0.032, 0.32, 3.0, 20]}, "conductivity_over_relaxation_time_by_axis_1e18_per_ohm_m_s": {"best conducting": {"300 K": [0.063, 0.62, 5.3, 30], "600 K": [0.051, 0.5, 4.7, 29], "900 K": [0.042, 0.41, 3.9, 26]}, "second": {"300 K": [0.058, 0.58, 5.2, 28], "600 K": [0.05, 0.5, 4.6, 25], "900 K": [0.041, 0.41, 3.8, 22]}, "third": {"300 K": [0.022, 0.21, 1.6, 10], "600 K": [0.015, 0.15, 1.3, 11], "900 K": [0.013, 0.13, 1.2, 11]}}, "fermi_level_above_the_conduction_band_bottom_eV": {"300 K": [-0.06, 0.0, 0.09, 0.33], "600 K": [-0.2, -0.08, 0.06, 0.31], "900 K": [-0.37, -0.19, 0.01, 0.28]}, "conductivity_mass_in_electron_masses": {"300 K": [0.59, 0.6, 0.7, 1.2], "600 K": [0.73, 0.73, 0.8, 1.3], "900 K": [0.89, 0.89, 0.95, 1.4]}, "seebeck_mass_in_electron_masses": {"300 K": [0.71, 0.74, 0.91, 0.87], "600 K": [0.85, 0.86, 0.9, 0.96], "900 K": [0.9, 0.91, 0.92, 1.0]}, "highest_power_factor_over_relaxation_time_1e10_W_per_m_K2_s": {"300 K": 5.2, "600 K": 12, "900 K": 19}, "doping_at_that_power_factor_per_cm3": {"300 K": 9e+19, "600 K": 1e+20, "900 K": 3e+20}, "seebeck_coefficient_at_that_power_factor_microvolt_per_K": {"300 K": -120, "600 K": -156, "900 K": -160}, "gap_of_these_bands_eV": 4.03}, "ground_state": {"method": "r²SCAN", "program": "dft", "energy_above_hull_meV_per_atom": 0, "magnetic_order": "none"}, "notes_on_the_results": {"notes": ["The bands are r²SCAN's, corrected by a fit to HSE06's own levels at 36 k-points. Near the edges the fit misses a point that is left out of it by about 4 meV, on average.", "The bands have a gap of 4.03 eV, against a gap of 3.61 eV in r²SCAN with spin–orbit coupling.", "Within 0.3 eV of their bottom, the conduction bands have minima at the zone-boundary point k = (1, 0, −0.5) (one valley) and at the zone-boundary point k = (0, 0, 0.5) (one valley, 0.07 eV higher). Here k is in the reciprocal axes of the conventional cell. Valleys with a barrier of under 15 meV between them count as one. Where two bands cross, the interpolation can make the crossing look like a valley.", "The sums count the calculated bands' states within 1.2 eV of the band edges, with BoltzTraP2's limit on the Fermi function's argument (fd._FD_XMAX) set to 60. For the second set, our script finds the mean squared velocity at each energy in bins of 0.005 meV, on up to eight randomly shifted k-meshes.", "BoltzTraP2 interpolated the bands from 775 k-points that symmetry leaves distinct, and misses further points near the edges by about 1 meV. The crystal's lattice planes lie up to 8.3 Å apart, so each k-point near a band edge was put on a line of 16 across the zone, at right angles to those planes. As a check, the sums were repeated with lines of half as many, and with a Fourier series that is smoother from one line to the next, each time with other random shifts. That changes the given tables of Seebeck coefficients and conductivities by 2% or less, with a coefficient's size taken as at least 86 μV/K and at most 500."]}, "run_times": {"this_property": ["r²SCAN+SOC single point with band energies, 7 runs (30 atoms, 24 k-points): from 9 s (bands at 4 k-points) to 61 s (bands at 112 k-points) on 16 vCPUs (AMD EPYC), summing to 3.5 min.", "Gaussian-process model of a hybrid's correction to the bands, 3 runs: 1 to 2 s each on 4 vCPUs (Intel Xeon), summing to 5 s.", "HSE06+SOC single point with band energies, 2 runs (30 atoms, 9 k-points, light settings): 1.9 min (bands at 14 k-points) and 2.6 min (bands at 18 k-points) on 16 vCPUs (AMD EPYC).", "r²SCAN+SOC single point with band energies, 5 runs (30 atoms, 24 k-points): from 62 s to 1.8 min (both of those: bands at 96 k-points) on 16 vCPUs (Intel Xeon), summing to 7.6 min.", "BoltzTraP2, band interpolation and Boltzmann transport, 3 runs (30 atoms, 13 bands): from 10 s (775 irreducible k-points) to 18 s (521 irreducible k-points) on 4 vCPUs (AMD EPYC), summing to 40 s.", "BoltzTraP2, band interpolation and search for valleys (30 atoms, 13 bands, 303 irreducible k-points): 2 s on 4 vCPUs (AMD EPYC).", "Together these used 4.2 vCPU-hours."]}}